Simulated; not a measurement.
{"formula": "Ti2Rh2Cu2InAl", "space_group": "P-4m2", "property": "Bader charges", "method": {"name": "r²SCAN, with Bader's analysis of the density", "program": "our DFT code", "known_error": "In our tests on over 100 crystals, our DFT code's and VASP's mean charges of an element differed by 0.01 e in the median, and by about 0.3 e at most, in perchlorates, where our DFT code's match a calculation with all the electrons."}, "notes": ["A Bader charge is not an oxidation state: in a salt it's usually smaller, and in an alloy it also counts how the atoms share the space.", "Our own script averages the atoms' charges, and gives any maximum of the density on a bond between two like atoms of a non-metal or metalloid to those atoms.", "Electrons between the atoms, as in an electride, count as an atom's unless the density has a maximum there."], "structure": {"cell": {"a": 4.292, "c": 6.331}, "sites": [["Ti", "1a", 0, 0, 0], ["Ti", "1c", 0.5, 0.5, 0.5], ["Rh", "2g", 0, 0.5, 0.2709], ["Cu", "2g", 0, 0.5, 0.7327], ["In", "1b", 0.5, 0.5, 0], ["Al", "1d", 0, 0, 0.5]], "relaxed_in": "r²SCAN", "starting_structure": "a calculated one from the Open Quantum Materials Database"}, "values": {"mean_charges_e": {"Ti": 1.44, "Rh": -1.78, "Cu": -0.58, "In": 0.16, "Al": 1.69}, "mean_basin_volumes_Å3": {"Ti": 9.9, "Rh": 21.7, "Cu": 14.6, "In": 16.9, "Al": 7.0}}, "ground_state": {"method": "r²SCAN", "program": "our DFT code", "energy_above_hull_meV_per_atom": 66, "magnetic_order": "none"}, "run_times": {"this_property": ["Our DFT code, r²SCAN single point with Bader charges (8 atoms, 720 k-points): 31 s on 4 vCPUs (AMD EPYC)."]}}